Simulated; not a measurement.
{"formula": "LiTlSm2S4", "space_group": "Cmcm", "property": "band gap", "method": {"name": "HSE06, without phonons or spin–orbit coupling, but for the values that name the coupling", "program": "our DFT code", "known_error": "In our tests on six semiconductors with 4f electrons in the core, HSE06's gap was narrower than the measured one, mostly an edge of absorption, by 0.35 eV on average and by up to 0.6."}, "notes": ["HSE06's band edges were sought on its k-mesh, at points where the ground state's bands lie at or near their edges, and where its own levels pointed to a narrower gap. So a place that symmetry doesn't fix is usually taken from those bands, and is only rough.", "Real 4f levels can lie within the gap, and absorb light below it.", "Coordinates of k are in the reciprocal axes of the conventional cell.", "The remaining notes are on the crystal's structure and ground state.", "Sm is calculated as trivalent, with its 4f electrons held in the core, so their moment and levels are left out. Its PAW file is pslibrary's, regenerated with an added f projector that was set by agreement with VASP.", "Sm's empty 4f level may really lie below the conduction band, and narrow the gap.", "The ground state's values with spin–orbit coupling are our DFT code's without it, plus the changes that VASP finds in r²SCAN, since our DFT code can't add it with our PAW files that hold 4f electrons in the core."], "structure": {"cell": {"a": 4.07, "b": 13.553, "c": 14.124}, "sites": [["Li", "4c", 0, 0.1703, 0.25], ["Tl", "4c", 0, 0.8981, 0.25], ["Sm", "8f", 0, 0.3659, 0.5606], ["S", "4a", 0, 0, 0], ["S", "4c", 0, 0.5756, 0.25], ["S", "8f", 0, 0.2632, 0.109]], "relaxed_in": "r²SCAN+rVV10", "starting_structure": "a calculated one from the Alexandria database"}, "values": {"band_gap_eV": 2.19, "gap_type": "indirect", "valence_top_at": "Γ", "conduction_bottom_at": "zone-boundary point k = (0, 1, 0)", "least_direct_gap_eV": 2.44, "least_direct_gap_at": "near k = (0, 0.78, 0)", "band_gap_with_spin_orbit_eV": 2.17, "least_direct_gap_with_spin_orbit_eV": 2.43}, "ground_state": {"method": "r²SCAN+rVV10", "program": "our DFT code", "energy_above_hull_meV_per_atom": 14, "band_gap_eV": 1.73, "band_gap_with_spin_orbit_eV": 1.71, "magnetic_order_without_4f_moments": "none"}, "notes_on_the_results": {"notes": ["The gap with spin–orbit coupling is HSE06's, less the 0.02 eV that the coupling takes from the gap in VASP's r²SCAN on this structure. That is only an estimate. The least direct gap with it is estimated in the same way. The coupling can't be added in our DFT code, since our PAW files with 4f electrons in the core are only scalar-relativistic."]}, "run_times": {"this_property": ["Our DFT code, HSE06 single point with band energies (16 atoms, 24 k-points, bands at 3 k-points): 2.7 min on 16 vCPUs (Intel Xeon)."]}}